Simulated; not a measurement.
{"formula": "Mg2ZnMoO6", "space_group": "R3", "property": "Seebeck coefficient against doping and temperature", "of": {"carriers": "electrons"}, "method": {"name": "Boltzmann equation at a constant relaxation time, on HSE06's bands with spin–orbit coupling, as our own script fitted them to its levels and r²SCAN's", "program": "The DFT code and BoltzTraP2 26.3.1", "known_error": "In our only tests with gaps over 1 eV in r²SCAN, on three oxides and TiCoSb, whose gaps reach 2.2 eV, it fell short of all 14 measured coefficients, typically by a third."}, "notes": ["BoltzTraP2 interpolated the bands from 180 k-points that symmetry leaves distinct, and misses further points near the edges by about 1 meV.", "Each mass is that of one parabolic band with as many electrons and the same conductivity or Seebeck coefficient.", "The values without an axis are for grains of all orientations side by side.", "While one sign of carrier conducts, the coefficient depends on how the relaxation time changes with energy, and not on its length. The second set of values has scattering in proportion to the density of states, which in doped crystals missed measurements by more, nearly always falling short, and sometimes had the wrong sign.", "Doping only moves the Fermi level in the static crystal's bands, which is crude at 10²¹ per cm³. Phonon drag and polarons are left out, and whether the crystal can be so doped or so heated isn't calculated.", "The remaining notes are on the crystal's structure and ground state.", "The gap in r²SCAN is typically 20 to 30% too narrow, by our tests."], "caution": "Some of these results are doubtful; see the notes after them.", "structure": {"cell": {"a": 5.165, "c": 14.15}, "sites": [["Mg", "3a", 0, 0, 0], ["Mg", "3a", 0, 0, 0.4951], ["Zn", "3a", 0, 0, 0.7503], ["Mo", "3a", 0, 0, 0.2918], ["O", "9b", 0.021, 0.3426, 0.9049], ["O", "9b", 0.0477, 0.6746, 0.0602]], "relaxed_in": "r²SCAN", "starting_structure": "a calculated one from the Alexandria database"}, "values": {"net_doping_per_cm3": [1e+18, 1e+19, 1e+20, 1e+21], "seebeck_coefficient_microvolt_per_K": {"300 K": [-753, -555, -358, -174], "600 K": [-815, -616, -418, -220], "900 K": [-837, -639, -440, -240]}, "seebeck_coefficient_with_scattering_by_density_of_states_microvolt_per_K": {"300 K": [-651, -453, -262, -106], "600 K": [-761, -563, -366, -175], "900 K": [-805, -606, -408, -211]}, "seebeck_coefficient_by_axis_microvolt_per_K": {"a": {"300 K": [-754, -555, -359, -175], "600 K": [-815, -616, -418, -219], "900 K": [-836, -638, -439, -239]}, "c": {"300 K": [-742, -544, -348, -168], "600 K": [-819, -621, -423, -226], "900 K": [-849, -651, -452, -254]}}, "conductivity_over_relaxation_time_1e18_per_ohm_m_s": {"300 K": [0.011, 0.11, 1.1, 9.9], "600 K": [0.0074, 0.074, 0.73, 6.8], "900 K": [0.0052, 0.052, 0.52, 4.9]}, "conductivity_over_relaxation_time_by_axis_1e18_per_ohm_m_s": {"a": {"300 K": [0.015, 0.15, 1.5, 14], "600 K": [0.01, 0.1, 1.0, 9.6], "900 K": [0.0073, 0.073, 0.73, 6.8]}, "c": {"300 K": [0.0021, 0.021, 0.21, 1.8], "600 K": [0.0014, 0.014, 0.14, 1.3], "900 K": [0.001, 0.01, 0.1, 0.98]}}, "fermi_level_above_the_conduction_band_bottom_eV": {"300 K": [-0.15, -0.09, -0.03, 0.04], "600 K": [-0.38, -0.26, -0.14, -0.02], "900 K": [-0.62, -0.44, -0.27, -0.08]}, "conductivity_mass_in_electron_masses": {"300 K": [2.6, 2.6, 2.6, 2.8], "600 K": [3.8, 3.8, 3.9, 4.1], "900 K": [5.4, 5.4, 5.4, 5.8]}, "seebeck_mass_in_electron_masses": {"300 K": [7.5, 7.5, 7.5, 7.7], "600 K": [6.0, 6.0, 6.0, 5.7], "900 K": [4.8, 4.8, 4.7, 4.5]}, "highest_power_factor_over_relaxation_time_1e10_W_per_m_K2_s": {"300 K": 30, "600 K": 33, "900 K": 28}, "doping_at_that_power_factor_per_cm3": {"300 K": 1e+21, "600 K": 1e+21, "900 K": 1e+21}, "seebeck_coefficient_at_that_power_factor_microvolt_per_K": {"300 K": -174, "600 K": -220, "900 K": -240}, "gap_of_these_bands_eV": 3.73}, "ground_state": {"method": "r²SCAN", "program": "dft", "energy_above_hull_meV_per_atom": 47, "magnetic_order": "none"}, "notes_on_the_results": {"notes": ["The bands are r²SCAN's, corrected by a fit to HSE06's own levels at 46 k-points. Near the edges the fit misses a point that is left out of it by about 2 meV, on average.", "The bands have a gap of 3.73 eV, against a gap of 2.61 eV in r²SCAN with spin–orbit coupling.", "Within 0.3 eV of their bottom, the conduction bands have minima at the zone-boundary point k = (0, 0, 1.5) (one valley) and at the zone-boundary point k = (0, 0.5, 1) (3 valleys, 0.02 eV higher). Here k is in the reciprocal axes of the conventional cell. Valleys with a barrier of under 15 meV between them count as one.", "The highest power factor is sought among the dopings of 10¹⁷ to 10²¹ per cm³ that give the coefficient the carriers' own sign, and leave the Fermi level within 0.5 eV of the gap. At 300, 600 and 900 K it is still rising at one of those limits."]}, "run_times": {"this_property": ["r²SCAN+SOC single point with band energies, 3 runs (10 atoms, 98 k-points): from 11 s (bands at 10 k-points) to 13 s (bands at 158 k-points) on 16 vCPUs, summing to 37 s.", "r²SCAN+SOC single point with band energies (10 atoms, 98 k-points, bands at 3 k-points): 20 s on 4 vCPUs (Intel Xeon).", "Gaussian-process model of a hybrid's correction to the bands, 3 runs: 1 to 2 s each on 4 vCPUs (Intel Xeon), summing to 5 s.", "HSE06+SOC single point with band energies, 2 runs (10 atoms, 50 k-points, light settings): 52 s (bands at 16 k-points) and 2.3 min (bands at 20 k-points) on 16 vCPUs.", "BoltzTraP2, band interpolation and Boltzmann transport (10 atoms, 14 bands, 180 irreducible k-points): 10 s on 4 vCPUs (Intel Xeon).", "BoltzTraP2, band interpolation and search for valleys (10 atoms, 14 bands, 180 irreducible k-points): 4 s on 4 vCPUs (Intel Xeon).", "Together these used 64 vCPU-minutes."]}}